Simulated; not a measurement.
{"series": "Exchange of hydroxide, oxide or water for C₂H₂O₄, to give Nb(V) with 1 × oxalate, at a net charge of q", "what_changes": "the net charge q, by protons", "about": "These values are gathered from the members' own records, and the series may have further members that aren't given here. A pair of members is compared in the methods that have both. The methods disagree on it if two put it in opposite orders, each by more than any stated margin, and it's otherwise too close to tell if one is within that margin. Signs are counted likewise. A percentage is null where the mean size is within the margin. Agreement between methods doesn't show that they're right.", "quantities": [{"quantity": "log₁₀ K of exchange, with 12 outer waters", "methods_and_checks": ["Single points in def2-TZVPD and SMD water, with any CCSD(T) in a local approximation (DLPNO) and near its basis limit, on B3LYP-D4's structures and vibrations of the lowest forms that a learned potential proposed, at 25 °C. Any CCSD(T) has ωB97M-V's outer waters. All methods share their arrangements, which scatter by about 6 kJ/mol a solute, so small differences between members may be chance. We found too few measured constants of this sort to check it. As a rough guide, this is the check of our binding constants. Against 553 binding constants that were measured, or follow from measured constants, ωB97M-V's values with 12 outer waters were 2.5 powers of ten off on average (50% of their mean size), with a mean error of +1.8.", "The local approximation can err more for a metal's oxo ions than for other species. On seven such reactions it was within 0.04 eV of canonical CCSD(T) for four, and off by 1.0, 2.2 and 2.3 powers of ten for the rest, the last being for HMnO₄'s pKa with no outer waters, which it puts at −2.0 against the canonical −4.3 (about 50% off)."], "members": [{"member": "q = 0", "note": "[NbO(OH)₃(H₂O)₂] + C₂H₂O₄ ⇌ [NbO(C₂O₄)(OH)(H₂O)₂] + 2 H₂O.", "ωB97M-V": 8.2, "PBE0-D3(BJ)": 9.5, "r²SCAN-D4": 7.5, "CCSD(T)": 9.3}, {"member": "q = −1", "note": "[NbO(OH)₄(H₂O)]⁻ + C₂H₂O₄ ⇌ [NbO(C₂O₄)(OH)₂(H₂O)]⁻ + 2 H₂O.", "ωB97M-V": 14.0, "PBE0-D3(BJ)": 15.1, "r²SCAN-D4": 12.7, "CCSD(T)": 15.1}], "agreement": {"margin": 0.5, "all methods": {"on_each_member's_sign": {"agree": 2, "disagree": 0}, "on_each_pair's_order": {"agree": 1, "disagree": 0}}, "PBE0-D3(BJ) against ωB97M-V": {"on_each_member's_sign": {"agree": 2, "disagree": 0}, "on_each_pair's_order": {"agree": 1, "disagree": 0}, "mean_difference": 1.2, "mean_absolute_difference_as_percent_of_the_mean_size": 10.8, "mean_absolute_difference_in_changes_between_members_as_percent_of_their_mean_size": 3.4}, "r²SCAN-D4 against ωB97M-V": {"on_each_member's_sign": {"agree": 2, "disagree": 0}, "on_each_pair's_order": {"agree": 1, "disagree": 0}, "mean_difference": -1.0, "mean_absolute_difference_as_percent_of_the_mean_size": 9.0, "mean_absolute_difference_in_changes_between_members_as_percent_of_their_mean_size": 10.3}, "CCSD(T) against ωB97M-V": {"on_each_member's_sign": {"agree": 2, "disagree": 0}, "on_each_pair's_order": {"agree": 1, "disagree": 0}, "mean_difference": 1.1, "mean_absolute_difference_as_percent_of_the_mean_size": 9.9, "mean_absolute_difference_in_changes_between_members_as_percent_of_their_mean_size": 0.0}}}, {"quantity": "log₁₀ K of exchange, with no outer waters", "methods_and_checks": ["Single points in def2-TZVPD and SMD water, with any CCSD(T) in a local approximation (DLPNO) and near its basis limit, on B3LYP-D4's structures and vibrations of the lowest forms that a learned potential proposed, at 25 °C. Each species' form was chosen by ωB97M-V, allowing for outer waters, and so needn't be its lowest without them, or in another method. We found too few measured constants of this sort to check it. As a rough guide, this is the check of our binding constants. Against 553 binding constants that were measured, or follow from measured constants, ωB97M-V's values with no outer waters were 9.3 powers of ten off on average (185% of their mean size), with a mean error of +9.3.", "The local approximation can err more for a metal's oxo ions than for other species. On seven such reactions it was within 0.04 eV of canonical CCSD(T) for four, and off by 1.0, 2.2 and 2.3 powers of ten for the rest, the last being for HMnO₄'s pKa with no outer waters, which it puts at −2.0 against the canonical −4.3 (about 50% off)."], "members": [{"member": "q = 0", "note": "[NbO(OH)₃(H₂O)₂] + C₂H₂O₄ ⇌ [NbO(C₂O₄)(OH)(H₂O)₂] + 2 H₂O.", "ωB97M-V": 8.7, "PBE0-D3(BJ)": 8.8, "r²SCAN-D4": 8.2, "LC-ωPBE-D3(BJ)": 9.5, "CCSD(T)": 9.8}, {"member": "q = −1", "note": "[NbO(OH)₄(H₂O)]⁻ + C₂H₂O₄ ⇌ [NbO(C₂O₄)(OH)₂(H₂O)]⁻ + 2 H₂O.", "ωB97M-V": 19.2, "PBE0-D3(BJ)": 19.5, "r²SCAN-D4": 18.6, "LC-ωPBE-D3(BJ)": 19.9, "CCSD(T)": 20.3}], "agreement": {"margin": 0.5, "all methods": {"on_each_member's_sign": {"agree": 2, "disagree": 0}, "on_each_pair's_order": {"agree": 1, "disagree": 0}}, "PBE0-D3(BJ) against ωB97M-V": {"on_each_member's_sign": {"agree": 2, "disagree": 0}, "on_each_pair's_order": {"agree": 1, "disagree": 0}, "mean_difference": 0.2, "mean_absolute_difference_as_percent_of_the_mean_size": 1.4, "mean_absolute_difference_in_changes_between_members_as_percent_of_their_mean_size": 1.9}, "r²SCAN-D4 against ωB97M-V": {"on_each_member's_sign": {"agree": 2, "disagree": 0}, "on_each_pair's_order": {"agree": 1, "disagree": 0}, "mean_difference": -0.55, "mean_absolute_difference_as_percent_of_the_mean_size": 3.9, "mean_absolute_difference_in_changes_between_members_as_percent_of_their_mean_size": 1.0}, "LC-ωPBE-D3(BJ) against ωB97M-V": {"on_each_member's_sign": {"agree": 2, "disagree": 0}, "on_each_pair's_order": {"agree": 1, "disagree": 0}, "mean_difference": 0.75, "mean_absolute_difference_as_percent_of_the_mean_size": 5.4, "mean_absolute_difference_in_changes_between_members_as_percent_of_their_mean_size": 1.0}, "CCSD(T) against ωB97M-V": {"on_each_member's_sign": {"agree": 2, "disagree": 0}, "on_each_pair's_order": {"agree": 1, "disagree": 0}, "mean_difference": 1.1, "mean_absolute_difference_as_percent_of_the_mean_size": 7.9, "mean_absolute_difference_in_changes_between_members_as_percent_of_their_mean_size": 0.0}}}, {"quantity": "the product's shortest bond from the centre to that ligand, in Å", "methods_and_checks": ["B3LYP-D4 in C-PCM water, with no outer waters. Each species' form was chosen by ωB97M-V, allowing for outer waters, and so needn't be its lowest without them, or in another method."], "members": [{"member": "q = 0", "note": "In [NbO(C₂O₄)(OH)(H₂O)₂].", "B3LYP-D4": 2.055}, {"member": "q = −1", "note": "In [NbO(C₂O₄)(OH)₂(H₂O)]⁻.", "B3LYP-D4": 2.137}]}]}